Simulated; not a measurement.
{"formula": "BaMgZnO3", "space_group": "Cmcm", "property": "spin–orbit splittings at the band edges", "method": {"name": "r²SCAN with spin–orbit coupling", "program": "dft", "known_error": "In our tests on 11 semiconductors with no atom heavier than tellurium, r²SCAN's split-off energies were typically 5% under the measured ones (in Carrier and Wei, arXiv:cond-mat/0403409), while its gaps are usually too narrow, and its spin splittings have had only one test against measurement (Sakano et al., arXiv:1205.3005)."}, "notes": ["The bands, and so the gap, were made self-consistent with spin–orbit coupling, with no atom moved.", "The crystal has an inversion, which with time reversal keeps every level twofold, so no band's spins are split.", "Coordinates of k are in the reciprocal axes of the conventional cell.", "The remaining notes are on the crystal's structure and ground state.", "The gap in r²SCAN is typically 20 to 30% too narrow, by our tests."], "structure": {"cell": {"a": 5.556, "b": 10.366, "c": 5.567}, "sites": [["Ba", "4c", 0, 0.2387, 0.25], ["Mg", "4c", 0, 0.555, 0.25], ["Zn", "4c", 0, 0.9366, 0.25], ["O", "4c", 0, 0.7462, 0.25], ["O", "8e", 0.2512, 0, 0]], "relaxed_in": "r²SCAN", "starting_structure": "a calculated one from the Alexandria database"}, "values": {"r²SCAN_gap_without_the_coupling_eV": 2.97, "r²SCAN_gap_with_the_coupling_eV": 2.97, "valence_top_at": "zone-boundary point k = (0, 1, 0)", "conduction_bottom_at": "Γ", "valence_spin_splitting_meV": 0, "valence_spin_splitting_coefficient_α_eV_Å": 0, "conduction_spin_splitting_meV": 0, "conduction_spin_splitting_coefficient_α_eV_Å": 0}, "ground_state": {"method": "r²SCAN", "program": "dft", "energy_above_hull_meV_per_atom": 80, "magnetic_order": "none"}, "notes_on_the_results": {"notes": ["Without the coupling, neither edge is a threefold level that lies clear of the other bands, so no split-off energy is given."]}, "run_times": {"this_property": ["r²SCAN+SOC single point with band energies (12 atoms, 72 k-points, with a search for the band edges over many further k-points): 9 s on 16 vCPUs (AMD EPYC)."]}}